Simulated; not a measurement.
{"formula": "Ag3RhF6", "space_group": "P2_1/c", "property": "refractive index and optical absorption", "method": {"name": "r²SCAN by independent particles, moved to HSE06's gap, without excitons, local fields, phonons or spin–orbit coupling", "program": "dft"}, "notes": ["If this gap lies between the filled and the empty d levels of Rh, excitations within that shell can absorb light far below it.", "The onsets share the error of HSE06's gap. In our tests on 13 compounds of Ru, Rh or Os without moments, to which it gave under 2.3 eV, HSE06's gap was always wider than the measured one, by 0.35 eV on average.", "The remaining notes are on the crystal's structure and ground state.", "r²SCAN puts Cu's and Ag's filled d levels too high, so such a compound's gap is typically 1 to 2 eV too narrow, and can close."], "caution": "Some of these results are doubtful; see the notes after them.", "structure": {"cell": {"a": 5.704, "b": 6.183, "c": 9.381, "beta": 121.79}, "sites": [["Ag", "2a", 0, 0, 0], ["Ag", "4e", 0.2074, 0.0722, 0.7479], ["Rh", "2d", 0.5, 0, 0.5], ["F", "4e", 0.1669, 0.1651, 0.4521], ["F", "4e", 0.2652, 0.7359, 0.4212], ["F", "4e", 0.4072, 0.0644, 0.2683]], "relaxed_in": "r²SCAN", "starting_structure": "a guess, made by putting other elements into another crystal's structure, and relaxing or resizing it with learned potentials"}, "values": {"refractive_index_at_long_wavelengths": 1.82, "electronic_permittivity": 3.31, "refractive_index_at_589_nm": 1.87, "refractive_index_at_589_nm_by_polarisation": {"at 21° from c": 1.85, "at 11° from a": 1.86, "along b": 1.89}, "birefringence_at_long_wavelengths": 0.03, "birefringence_at_589_nm": 0.039, "abbe_number": 23, "onset_of_direct_absorption_at_1_per_μm_eV": 3.89, "onset_above_band_gap_eV": 0.87, "onset_of_direct_absorption_at_10_per_μm_eV": 4.37, "direct_absorption_at_589_nm_per_μm": 0, "efficiency_of_an_ideal_solar_cell_0.5_μm_thick_by_direct_absorption_percent": 0.5}, "ground_state": {"method": "r²SCAN", "program": "dft", "energy_above_hull_meV_per_atom": 0, "magnetic_order": "none"}, "notes_on_the_results": {"notes": ["The shift to HSE06's gap, of 1.65 eV, is probably set by d or f levels. It would then be false for the other transitions, and this spectrum far from the real one.", "Every transition is moved up by 1.65 eV, which makes the least direct gap 3.02 eV, as in HSE06. That is also its band gap.", "The transition across r²SCAN's least direct gap, at Γ, is forbidden or nearly so: its Kane energy 2|p|²/m is under 0.01 eV. No transition at that point up to 3.0 eV higher has a mean Kane energy of 1 eV.", "Direct absorption that is under 1 per μm, but can still matter in a thick piece, begins at the least direct gap of 3.02 eV.", "The polarisations' onsets lie close together: their spread, from where one reaches 1 per μm to where all do, is 0.05 eV.", "Up to 10 eV, the mean ε₂, smoothed by 0.1 eV, has peaks of 3.8 at 5.1 eV, 3.5 at 8.5 eV and 3.6 at 9.6 eV.", "Sunlight (AM1.5G) offers 1.7 mA/cm² above the band gap of 3.02 eV, of which a film 500 nm thick on a mirror, with no reflection at its front, absorbs 0.2. With only the radiative loss of a perfect absorber with that gap, a film's efficiency would be 0.5%. That is as uncertain as the absorption near the edge.", "The shift exceeds the gap that it corrects, so the strength of the absorption near the edge is uncertain."], "on_the_method": {"known_error": "In our test on pyrite, in which so large a shift was set by d levels, this method put the edge of absorption over 1 eV too high."}}, "run_times": {"this_property": ["HSE06 single point with band energies (20 atoms, 60 k-points, bands at 6 k-points): 46 s on 16 vCPUs (AMD EPYC).", "r²SCAN single point with independent-particle optics (20 atoms, 60 k-points, 187 bands, k·p interpolation between the k-points): 2.1 min on 4 vCPUs (AMD EPYC).", "r²SCAN single point with independent-particle optics (20 atoms, 60 k-points, 1 k-point for the optics, 36 empty bands): 32 s on 4 vCPUs (AMD EPYC).", "Together these used 23 vCPU-minutes."]}}